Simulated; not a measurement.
{"formula": "Sc2MnZnC", "space_group": "P4/mmm", "property": "magnetic ordering temperature, exchange couplings and magnons", "method": {"name": "r²SCAN linear response, with a classical Monte Carlo", "program": "The DFT code and UppASD 6.0.2"}, "notes": ["The spins are turned slightly, with all the electrons free to relax, and the energy is mapped on E = −Σ J e·e over pairs of unit vectors, so a positive J favours parallel spins.", "The Curie–Weiss temperature is much rougher than an ordering temperature, and can have the wrong sign where couplings compete.", "A coupling's neighbours are the number of such pairs that an atom of its first site has, on average.", "The remaining notes are on the crystal's structure and ground state.", "r²SCAN can give a metal moments that are too large, or that the real one lacks, and can choose the wrong order."], "caution": "Some of these results are doubtful; see the notes after them.", "structure": {"cell": {"a": 4.517, "c": 3.896}, "sites": [["Sc", "2e", 0, 0.5, 0.5], ["Mn", "1a", 0, 0, 0], ["Zn", "1c", 0.5, 0.5, 0], ["C", "1b", 0, 0, 0.5]], "relaxed_in": "r²SCAN", "starting_structure": "a calculated one from the Open Quantum Materials Database"}, "values": {"neel_temperature_K": 994, "mean_field_temperature_K": 1370, "curie_weiss_temperature_K": 415, "model_keeps_the_order": true, "magnon_bandwidth_meV": 398, "fastest_magnon_speed_km_per_s": 79, "slowest_magnon_speed_km_per_s": 65, "mean_spins_with_what_they_induce_μB": {"Mn": 2.53}, "chief_couplings": [{"pair": "Mn–Mn", "distance_Å": 3.9, "neighbours": 2, "spins": "opposed", "J_meV": -94.0}, {"pair": "Mn–Mn", "distance_Å": 4.52, "neighbours": 4, "spins": "parallel", "J_meV": 21.9}, {"pair": "Mn–Mn", "distance_Å": 5.97, "neighbours": 8, "spins": "opposed", "J_meV": 6.1}, {"pair": "Mn–Mn", "distance_Å": 6.39, "neighbours": 4, "spins": "parallel", "J_meV": 34.7}, {"pair": "Mn–Mn", "distance_Å": 7.48, "neighbours": 8, "spins": "opposed", "J_meV": 4.0}, {"pair": "Mn–Mn", "distance_Å": 7.79, "neighbours": 2, "spins": "parallel", "J_meV": 4.9}]}, "ground_state": {"method": "r²SCAN", "program": "dft", "energy_above_hull_meV_per_atom": 0, "magnetic_order": "antiferromagnetic"}, "notes_on_the_results": {"notes": ["With all its spins parallel, the crystal lies 288 meV per spin above this order in r²SCAN, which is far more than in the model. So its spins don't follow the model, and none of these values can be relied on.", "In this calculation it is a metal.", "All of one atom's couplings add up to: Mn +354 meV. In such a sum each counts as positive where it favours this order. The model fades them out between 12 and 24 Å, and each sum is of the faded ones, though the chief couplings are given whole. In the model, parallel spins lie 123 meV per spin above this order, with the structure held.", "In the model this order is stable against every small turn, so no spiral, canting or other order lies lower.", "The magnons are from linear spin-wave theory without anisotropy. The higher magnons would be broadened by the electrons' spin flips.", "The response is on a k-mesh of 576 points, with a smearing of 0.1 eV.", "A metal's distant couplings converge slowly. In our test on 142 metals of up to 16 atoms, by the force theorem, a k-mesh 1.5 times as fine, with the couplings faded out by 36 Å, changed the mean-field temperature by a median 1%. It changed those stiffnesses and magnon speeds that we would give as values by a median 3%, and one in ten by over 14%, and it reversed the order's stability against small turns in 9 of the metals."]}, "run_times": {"this_property": ["r²SCAN single point (10 atoms, 100 k-points, spin-polarised, light settings): 10 s on 4 vCPUs (AMD EPYC).", "r²SCAN single point with exchange couplings (10 atoms, 576 k-points, spin-polarised): 11 min on 4 vCPUs (Intel Xeon).", "UppASD, classical Heisenberg Monte Carlo temperature scan with the model's ground state and spin waves (2 spins and 732 couplings per cell, supercells of some thousands of spins): 5.5 min on 2 vCPUs (AMD EPYC).", "Together these used 56 vCPU-minutes."]}}